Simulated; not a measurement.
{"material": "amorphous Hf₇₄Zr₁₈La₈ oxynitride with 37% N", "family": "amorphous high-κ oxides", "design": {"base": "Hf", "second": "La", "second_percent": 8, "third": "Zr", "third_percent": 18, "fourth": null, "fourth_percent": 0, "nitrogen": 37}, "nominal_atomic_percent": {"Hf": 27.88, "La": 3.01, "N": 23.06, "O": 39.26, "Zr": 6.78}, "method": "The learned potential PET-MAD-S 1.6 cooled 6 melts of about 100 atoms (starting temperature 4300 to 4500 K) at 98 to 280 K/ps, with its pressure corrected to DFT's, to 45% of their starting temperature, and then to 300 K in a few ps. r²SCAN+rVV10 then relaxed each glass's atoms and volume at 0 K. Springs kept the hot anions from pairing. So fast a quench leaves more disorder than a real glass has, and the composition may really crystallise or unmix. VASP then calculated the cells in r²SCAN+rVV10 at one k-point, without spin. A cell counts as relaxed if no force is over 0.15 eV/Å. A learned potential proposes how the ions follow a strain or a field, and directions in which it slides are pinned. That can leave one cell's modulus a fifth too high. The moduli are Voigt's averages, an upper bound. Neighbours are counted within 1.32 times the cation's usual distance to its three nearest anions, and their means are over the cations. The mean bond length averages each kind of bond's median. The formation energy is from the elements' crystals and molecules, whose runs had their own cutoff and k-meshes, with no correction. The electrons' responses are plain r²SCAN's. The spectrum is of independent electrons on a finer mesh, with the empty bands raised by HSE06's shift. Tauc's line is fitted where α is 30,000 to 200,000 per cm, and no gap is given where it ends well below the cells' lowest transitions. The index is at 633 nm, from ε∞ in a finite field, with that spectrum's dispersion.", "check_against_measurements": {"summary": "Against measurements on dense films and bulk glasses of oxides and oxynitrides, this method's mean error, and its root-mean-square error in a change, were: density 1% low and 5% (45 cases); Young's modulus 18% low and 21% (29 cases); index 1% high and 3% (34 cases); dielectric constant κ 3% low and 37% (76 cases); Tauc gap 13% low and 23% (31 cases, and 1 with no value). Over amorphous materials of all sorts, they were 1% high and 2% for 50 bond lengths, and 1% high and 13% for 53 coordination numbers. No formation energy or thermal conductivity was compared.", "properties": {"density": {"bar": "met", "least_change_taken_as_resolved": "12%"}, "Young's modulus": {"bar": "missed, with an error in a change of 21% (23% among films), against a bar of 11% and 64% for predicting no change", "least_change_taken_as_resolved": "26%"}, "refractive index": {"bar": "missed, with an error in a change of 4.1% among films, against a bar of 3.5% and 19% for predicting no change", "least_change_taken_as_resolved": "7%"}, "dielectric constant κ": {"bar": "missed, with an error in a change of 37% (45% among films), against a bar of 15% and 90% for predicting no change", "least_change_taken_as_resolved": "57%"}, "Tauc gap": {"bar": "missed, with an error in a change of 23%, against a bar of 9% and 39% for predicting no change", "least_change_taken_as_resolved": "26%"}, "mean bond length": {"bar": "missed, with an error in a change of 2.7% among films, against a bar of 2% and 22% for predicting no change", "least_change_taken_as_resolved": "4%"}, "mean coordination number": {"bar": "missed, with an error in a change of 13% (15% among films), against a bar of 10% and 69% for predicting no change", "least_change_taken_as_resolved": "17%"}}}, "density_g_per_cm3": {"mean": 8.752, "standard_error": 0.054, "cells": 6}, "youngs_modulus_gpa": {"mean": 143.24, "standard_error": 6.145, "cells": 6}, "refractive_index": {"mean": 2.391, "standard_error": 0.009, "cells": 4}, "static_dielectric_constant": {"mean": 23.83, "standard_error": 1.141, "cells": 4}, "tauc_gap_ev": {"mean": 3.403, "standard_error": 0.112, "cells": 4}, "mean_coordination": {"mean": 6.027, "standard_error": 0.044, "cells": 6}, "mean_bond_length_angstrom": {"mean": 2.166, "standard_error": 0.003, "cells": 6}, "formation_energy_ev_per_atom": {"mean": -2.929, "standard_error": 0.014, "cells": 6}, "reuss_lower_bound_on_youngs_modulus_gpa": 127.124, "neighbours": {"Hf": {"N": {"number": 2.515, "median_distance_angstrom": 2.135}, "O": {"number": 3.401, "median_distance_angstrom": 2.118}}, "La": {"N": {"number": 1.722, "median_distance_angstrom": 2.566}, "O": {"number": 5.333, "median_distance_angstrom": 2.494}}, "N": {"Hf": {"number": 3.043, "median_distance_angstrom": 2.135}, "La": {"number": 0.225, "median_distance_angstrom": 2.566}, "Zr": {"number": 0.681, "median_distance_angstrom": 2.155}}, "O": {"Hf": {"number": 2.407, "median_distance_angstrom": 2.118}, "La": {"number": 0.407, "median_distance_angstrom": 2.494}, "Zr": {"number": 0.648, "median_distance_angstrom": 2.153}}, "Zr": {"N": {"number": 2.293, "median_distance_angstrom": 2.155}, "O": {"number": 3.732, "median_distance_angstrom": 2.153}}}, "spectrum": {"note": "Near and below the gap it includes the defect states that so fast a quench leaves.", "photon_energy_ev": [2.4, 2.9, 3.4, 3.9, 4.4, 4.9, 5.4, 5.9, 6.4], "epsilon_2": [0.0, 0.004, 0.046, 0.508, 1.673, 3.034, 4.144, 5.056, 5.488]}, "notes_on_the_results": {"remarks": ["1 of the 6 melts showed Bragg peaks at first, and ended amorphous only when cooled again, faster.", "HSE06's highest filled and lowest empty levels at Γ, which may be a defect's, lie 3.18, 2.80, 3.72, 3.45 eV apart in the cells. It puts the six levels on each side of the gap 0.82 eV further apart, on average, than r²SCAN does.", "Tauc's line is fitted to the cells' mean r²SCAN spectrum of independent electrons, raised by that much, where α is 30,000 to 200,000 cm⁻¹. α first reaches 10,000 cm⁻¹ at 3.60 eV and 100,000 cm⁻¹ at 4.30 eV.", "The cells' own indices are 2.375, 2.416, 2.383, 2.390, and those cells' mean density is 8.710 g/cm³."]}, "run_times": ["melt and quench on the learned potential PET-MAD-S 1.6 (with VASP's single points, to correct its pressure), 6 runs (98 to 101 atoms): 7,069 to 14,544 s each on 4 vCPUs (AMD EPYC).", "r²SCAN+rVV10 relaxation in VASP, 6 runs (98 to 101 atoms): 674 to 3,944 s each on 16 vCPUs (AMD EPYC).", "r²SCAN response to a field in VASP, 4 runs (98 to 101 atoms): 1,855 to 3,583 s each on 16 vCPUs (AMD EPYC, Intel Xeon).", "r²SCAN+rVV10 force constants in VASP, 4 runs (98 to 101 atoms): 828 to 904 s each on 16 vCPUs (AMD EPYC).", "r²SCAN+rVV10 elastic constants in VASP, 6 runs (98 to 101 atoms): 1,246 to 3,095 s each on 16 vCPUs (AMD EPYC, Intel Xeon).", "HSE06 levels in VASP, 4 runs (98 to 101 atoms): 261 to 529 s each on 16 vCPUs (AMD EPYC, Intel Xeon).", "r²SCAN optical spectrum in VASP, 4 runs (98 to 101 atoms): 681 to 1,295 s each on 16 vCPUs (AMD EPYC, Intel Xeon)."]}